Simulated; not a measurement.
{"formula": "SrReF6", "space_group": "R-3", "property": "relaxed structure and formation energy", "method": {"name": "r²SCAN", "program": "dft", "known_error": "On oxides and halides in our tests, it missed measured formation enthalpies by 0.07 eV per atom and volumes by 1% on average. Its competing phases and elements may have used any of our builds. Put on one zero, their energies agreed within 0.13 meV per atom in nine of ten, but about one magnetic run in fifty ended in another state."}, "notes": ["The values with spin–orbit coupling rest on a further run, with no atom moved and the spins started along c. All the others leave it out.", "The hull is built from a list of measured and predicted phases of these elements, in the same method. Most of those were relaxed by a learned potential and then loosely by DFT, which in a few left the potential's cell as it was.", "In our tests the cohesive energies of 22 transition metals missed by 0.4 eV per atom on average, and a compound carries its elements' errors in proportion.", "The formation energy is relative to fcc Sr (ferromagnetic in r²SCAN, unlike the real metal; the moments lower that metal by about 8 meV per Sr atom), hcp Re and F₂ molecules.", "Our list of phases has no other structure of this formula, so none was compared.", "Its gap is called direct or indirect in the zone of the magnetic cell, which is twice as large as the crystal's primitive cell and folds its bands.", "With spin–orbit coupling a gap in r²SCAN is usually too narrow, so it needn't be nearer the real one than the gap without.", "The magnetic orders were compared without spin–orbit coupling, which is strong on Re, and can change which is lowest.", "r²SCAN can choose the wrong magnetic order, or give one to a crystal that really has none."], "caution": "Some of these results are doubtful; see the notes after them.", "values": {"formation_energy_eV_per_atom": -3.058, "energy_above_hull_meV_per_atom": 0, "cohesive_energy_eV_per_atom": 4.88, "band_gap_eV": 2.76, "gap_is_direct": true, "least_direct_gap_eV": 2.76, "density_g_per_cm3": 4.64, "volume_Å3_per_atom": 17.35, "magnetic_order": "antiferromagnetic", "kind_of_order_is_decided_in_this_method": false, "net_moment_μB_per_formula_unit": 0.0, "formation_energy_with_spin_orbit_eV_per_atom": -3.049, "band_gap_with_spin_orbit_eV": 2.37, "dimensions_of_bonding": 3, "is_polar": false, "nearest_neighbours_Å": {"Re–F": 1.96, "Sr–F": 2.42}, "neighbours": {"Sr": "6 F at 2.42 Å [SrF₆ octahedron]", "Re": "6 F at 1.96 Å [ReF₆ octahedron]", "F": "1 Re at 1.96 Å and 1 Sr at 2.42 Å"}, "lowest_mixture_of_other_formulas": [{"formula": "ReF4", "space_group": "P-1", "share_of_atoms": 0.625, "formation_energy_eV_per_atom": -2.279, "structure_is_from": "our own calculations"}, {"formula": "SrF2", "space_group": "Fm-3m", "share_of_atoms": 0.375, "formation_energy_eV_per_atom": -4.24, "structure_is_from": "the Materials Project"}], "energy_above_that_mixture_meV_per_atom": -44}, "structure": {"cell": {"a": 5.548, "c": 15.622}, "sites": [["Sr", "3a", 0, 0, 0], ["Re", "3b", 0, 0, 0.5], ["F", "18f", 0.0143, 0.2918, 0.5741]], "relaxed_in": "r²SCAN", "before_relaxation": {"source": "a calculated one from the Alexandria database", "space_group": "R-3", "cell": {"a": 5.637, "c": 15.78}, "sites": [["Sr", "3a", 0, 0, 0], ["Re", "3b", 0, 0, 0.5], ["F", "18f", 0.0203, 0.2931, 0.5745]]}}, "notes_on_the_results": {"notes": ["DFT reaches this structure both by itself and after a learned potential has taken the relaxation's first steps. No distortion of lower symmetry was looked for, except any that an order of spins or orbitals brings, so the crystal may be unstable against one.", "The lowest orders that were compared lie within 1 meV per magnetic atom of each other, so in this method the crystal would order only below about 10 K, if at all, unless other pairs of spins couple more strongly.", "Through its 6 F, Sr shares corners with 6 Re. Through its 6 F, Re shares corners with 6 Sr.", "The relaxed crystal is itself among the listed phases, one from Alexandria.", "The magnetic order is undecided, since the lowest states are too close to rank with confidence.", "The gap depends on the order: in r²SCAN and on the same k-points, another state, with a net moment of 3.0 μB per formula unit, has a gap that is 0.07 eV narrower.", "Without a U, the gap in r²SCAN of a compound with moments on an open d shell can be several times too narrow."]}, "run_times": {"relaxation_and_ground_state": ["The learned potential PET-MAD, first guess at the structure, which DFT may not use (8 atoms): 16 s on 4 vCPUs (AMD EPYC).", "r²SCAN single point, 9 runs: from 3 s (8 atoms, 50 k-points, light settings) to 23 s (8 atoms, 320 k-points, spin-polarised) on 4 vCPUs, summing to 1.8 min.", "r²SCAN single point, 2 runs (spin-polarised): 11 s (16 atoms, 196 k-points) and 11 s (8 atoms, 392 k-points) on 16 vCPUs (Intel Xeon).", "r²SCAN relaxation, 2 runs (8 atoms, spin-polarised): 17 s (50 k-points, 4 steps) and 21 s (81 k-points, 7 steps) on 4 vCPUs (Intel Xeon).", "r²SCAN single point with band energies, 2 runs (16 atoms, 196 k-points, spin-polarised): 21 s (bands at 64 k-points) and 62 s (bands at 79 k-points) on 16 vCPUs (Intel Xeon).", "r²SCAN single point with band energies (16 atoms, 25 k-points, bands at 7 k-points, spin-polarised): 7 s on 4 vCPUs (AMD EPYC).", "r²SCAN+SOC single point with band energies, 2 runs (16 atoms, 25 k-points): 11 s (with a search for the band edges over many further k-points) and 13 s (bands at 7 k-points) on 16 vCPUs (Intel Xeon).", "Together these used 46 vCPU-minutes."]}}